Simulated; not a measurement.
{"formula": "YPdAl", "space_group": "P-62m", "property": "electric field gradients and quadrupole couplings", "method": {"name": "r²SCAN", "program": "our DFT code", "known_error": "In our tests on 74 crystals, 83 quadrupole couplings of various elements lay typically 10% from the measured ones, and within 25% four times in five, though small ones can be far off."}, "notes": ["The gradients are for atoms at rest. Vzz is the tensor's principal value of largest size. A coupling is the size of eQVzz/h, for the isotope's tabulated quadrupole moment Q (Stone, IAEA, INDC(NDS)-0833, 2021). A site's number counts its element's sites in the structure's order.", "The remaining notes are on the crystal's structure and ground state.", "A real form can lie above another if it is made at high pressure or temperature. DFT can also misrank two forms, as r²SCAN puts rutile above anatase, and hcp Co above bcc."], "caution": "Some of these results are doubtful; see the notes after them.", "values": {"sites": {"Y": {"Vzz_1e21_V_per_m2": -2.5, "asymmetry": 0.73}, "Pd1": {"Vzz_1e21_V_per_m2": -5.79, "asymmetry": 0.0, "isotope": "105Pd", "quadrupole_coupling_size_MHz": 92.4, "highest_NQR_line_MHz": 27.7}, "Pd2": {"Vzz_1e21_V_per_m2": 12.4, "asymmetry": 0.0, "isotope": "105Pd", "quadrupole_coupling_size_MHz": 199, "highest_NQR_line_MHz": 59.6}, "Al": {"Vzz_1e21_V_per_m2": -1.01, "asymmetry": 0.29, "Vzz_axis": "along c", "isotope": "27Al", "quadrupole_coupling_size_MHz": 3.57, "highest_NQR_line_MHz": 1.05}}}, "structure": {"cell": {"a": 7.082, "c": 4.112}, "sites": [["Y", "3f", 0.4155, 0, 0], ["Pd", "1a", 0, 0, 0], ["Pd", "2d", "1/3", "2/3", 0.5], ["Al", "3g", 0.7661, 0, 0.5]], "relaxed_in": "r²SCAN", "starting_structure": "a calculated one from the Materials Project"}, "ground_state": {"method": "r²SCAN", "program": "our DFT code", "energy_above_hull_meV_per_atom": 15, "magnetic_order": "none"}, "notes_on_the_results": {"notes": ["By Löwdin's projections, Al's p orbital along the axis of Vzz holds 0.87 electrons, and the two across it 0.78 each on average. These counts move charge from anions to cations, so they compare only between sites with like neighbours, and to about 0.03 electron. In our tests an imbalance of under 0.2 electron followed the gradient poorly.", "The gradient at Pd1 and Pd2 is what is left of large parts that cancel. In our repeats of gradients over 0.3 × 10²¹ V/m² that passed our other checks, our DFT code's and VASP's sizes differed by over a quarter at 3 of 36 sites of Pd and 12 of 55 of Pt.", "At Y, Pd1 and Pd2, a coarser mesh of k-points may change the gradient by up to a quarter, or by 0.04 × 10²¹ V/m² where it is small.", "The remaining notes are on the crystal's structure and ground state.", "The crystal lies 15 meV per atom above another structure of this formula, one from the Materials Project in space group Pnma."]}, "run_times": {"this_property": ["Our DFT code, r²SCAN single point with electric field gradients (9 atoms, 2,880 k-points): 17 s on 16 vCPUs (AMD EPYC).", "Our DFT code, r²SCAN single point with electric field gradients (9 atoms, 1,296 k-points): 29 s on 4 vCPUs (AMD EPYC).", "Our DFT code, r²SCAN single point (9 atoms, 588 k-points): 20 s on 4 vCPUs (AMD EPYC).", "Together these used 7.8 vCPU-minutes."]}}